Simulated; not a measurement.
{"formula": "K3VMo3O13·2H2O", "space_group": "C2/m", "property": "elastic stiffness", "method": {"name": "r²SCAN, from the stresses under strains of about 1% with the atoms relaxed, at 0 K", "program": "dft", "known_error": "In our tests of r²SCAN on semiconductors and insulators without moments, the bulk modulus was typically 6% from the measured one (167 crystals), and the shear modulus 4%, mostly too high (57)."}, "notes": ["The constants are the independent ones, in Voigt's notation, with x along a and y in the plane of a and b.", "The first three moduli are a polycrystal's, as Hill's means of Reuss's and Voigt's bounds, and they give the sound speeds and the Debye temperature. The hydrostatic bulk modulus is a single crystal's, in the limit of zero pressure. The minimum conductivity is Cahill's estimate of what vibrations alone would carry in the same solid fully disordered, at high temperature, and isn't the crystal's.", "An elastically stable crystal can still have unstable vibrations.", "The remaining notes are on the crystal's structure and ground state.", "In a chromate or an alkali metal's vanadate, the gap in r²SCAN can be too wide, as four were by 15 to 23% in our tests."], "structure": {"cell": {"a": 14.711, "b": 12.765, "c": 9.295, "beta": 128.56}, "sites": [["K", "2a", 0, 0, 0], ["K", "2d", 0, 0.5, 0.5], ["K", "8j", 0.2143, 0.1943, 0.2712], ["V", "4i", 0.117, 0, 0.4932], ["Mo", "4i", 0.2715, 0, 0.9636], ["Mo", "8j", 0.066, 0.1763, 0.7275], ["O", "4i", 0.059, 0, 0.693], ["O", "4i", 0.1518, 0, 0.3591], ["O", "4i", 0.2359, 0, 0.11], ["O", "4i", 0.2507, 0, 0.7098], ["O", "4i", 0.4201, 0, 0.1048], ["O", "8j", 0.0386, 0.1754, 0.8826], ["O", "8j", 0.0796, 0.306, 0.6946], ["O", "8j", 0.0871, 0.1451, 0.4971], ["O", "8j", 0.1321, 0.3637, 0.3553], ["O", "8j", 0.2272, 0.1418, 0.883], ["H", "8j", 0.0491, 0.3741, 0.2664], ["H", "8j", 0.1655, 0.4156, 0.323]], "relaxed_in": "r²SCAN", "starting_structure": "a measured one from the Crystallography Open Database"}, "values": {"bulk_modulus_GPa": 30.8, "shear_modulus_GPa": 15.6, "young_modulus_GPa": 40.1, "poisson_ratio": 0.28, "elastically_stable": true, "elastic_constants_GPa": {"C11": 43.6, "C12": 23.6, "C13": 20.6, "C22": 48.8, "C23": 19.6, "C33": 58.6, "C44": 14.9, "C55": 17.3, "C66": 19.9, "C15": -0.7, "C25": 3.1, "C35": -6.9, "C46": 1.6}, "density_g_per_cm3": 3.41, "hydrostatic_bulk_modulus_GPa": 30.7, "bulk_modulus_bounds_GPa": [30.7, 31.0], "shear_modulus_bounds_GPa": [15.0, 16.2], "universal_anisotropy_index": 0.42, "bulk_over_shear_modulus": 1.97, "young_moduli_along_x_y_z_GPa": [29.7, 33.3, 43.7], "linear_compressibilities_along_x_y_z_per_TPa": [13.0, 10.3, 9.33], "longitudinal_sound_speed_km_per_s": 3.89, "transverse_sound_speed_km_per_s": 2.14, "mean_sound_speed_km_per_s": 2.39, "debye_temperature_K": 301, "minimum_lattice_thermal_conductivity_W_per_m_K": 0.82}, "ground_state": {"method": "r²SCAN", "program": "dft", "energy_above_hull_meV_per_atom": 8, "magnetic_order": "none"}, "run_times": {"this_property": ["r²SCAN relaxation in a fixed cell for the elastic constants, 9 runs (52 atoms, 32 k-points): from 45 s (6 steps) to 2.2 min (9 steps) on 16 vCPUs, summing to 13 min."]}}